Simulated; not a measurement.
{"formula": "Rb2AgRhF6", "space_group": "Fm-3m", "property": "relaxed structure and formation energy", "method": {"name": "r²SCAN", "program": "dft", "known_error": "On oxides and halides in our tests, it missed measured formation enthalpies by 0.07 eV per atom and volumes by 1% on average. Its competing phases and elements may have used any of our builds. Put on one zero, their energies agreed within 0.13 meV per atom in nine of ten, but about one magnetic run in fifty ended in another state."}, "notes": ["A learned potential took the relaxation's first steps, and DFT finished it. No distortion of lower symmetry was looked for, except any that an order of spins or orbitals brings, so the crystal may be unstable against one.", "The hull is built from a list of measured and predicted phases of these elements, in the same method. Most of those were relaxed by a learned potential and then loosely by DFT, which in a few left the potential's cell as it was.", "In our tests the cohesive energies of 22 transition metals missed by 0.4 eV per atom on average, and a compound carries its elements' errors in proportion.", "The formation energy is relative to bcc Rb, fcc Ag, fcc Rh and F₂ molecules.", "Our list of phases has no other structure of this formula, so none was compared.", "The relaxed crystal is itself among the listed phases, one from the Materials Project.", "r²SCAN puts Cu's and Ag's filled d levels too high, so such a compound's gap is typically 1 to 2 eV too narrow, and can close."], "values": {"formation_energy_eV_per_atom": -2.265, "energy_above_hull_meV_per_atom": 0, "cohesive_energy_eV_per_atom": 3.77, "band_gap_eV": 2.02, "gap_is_direct": false, "least_direct_gap_eV": 2.05, "density_g_per_cm3": 5.04, "volume_Å3_per_atom": 16.33, "magnetic_order": "none", "dimensions_of_bonding": 3, "is_polar": false, "nearest_neighbours_Å": {"Rh–F": 1.99, "Ag–F": 2.35, "Rb–F": 3.07}, "neighbours": {"Rb": "12 F at 3.07 Å [RbF₁₂ cuboctahedron]", "Ag": "6 F at 2.35 Å [AgF₆ octahedron]", "Rh": "6 F at 1.99 Å [RhF₆ octahedron]", "F": "1 Rh at 1.99 Å, 1 Ag at 2.35 Å (Rh–F–Ag 180°) and 4 Rb at 3.07 Å"}, "shortest_distances_of_other_pairs_Å": {"Rb–Ag": 3.76, "Rb–Rh": 3.76}, "lowest_mixture_of_other_formulas": [{"formula": "Rb2RhF6", "space_group": "P-3m1", "share_of_atoms": 0.45, "formation_energy_eV_per_atom": -2.463, "structure_is_from": "the Materials Project"}, {"formula": "Rb2RhF5", "space_group": "P2_12_12_1", "share_of_atoms": 0.4, "formation_energy_eV_per_atom": -2.502, "structure_is_by_analogy": true}, {"formula": "Ag2F", "space_group": "P-3m1", "share_of_atoms": 0.15, "formation_energy_eV_per_atom": -0.847, "structure_is_from": "the Materials Project"}], "energy_above_that_mixture_meV_per_atom": -29}, "structure": {"cell": {"a": 8.677}, "sites": [["Rb", "8c", 0.25, 0.25, 0.25], ["Ag", "4a", 0, 0, 0], ["Rh", "4b", 0.5, 0.5, 0.5], ["F", "24e", 0.2703, 0, 0]], "relaxed_in": "r²SCAN", "before_relaxation": {"source": "a calculated one from the Materials Project", "space_group": "Fm-3m", "cell": {"a": 8.844}, "sites": [["Rb", "8c", 0.25, 0.25, 0.25], ["Ag", "4a", 0, 0, 0], ["Rh", "4b", 0.5, 0.5, 0.5], ["F", "24e", 0.2704, 0, 0]]}}, "notes_on_the_results": {"notes": ["Through its 6 F, Ag shares corners with 6 Rh. Through its 6 F, Rh shares corners with 6 Ag. That count leaves out Rb.", "No moments survive from a start with parallel spins.", "The band gap is indirect, from Γ to X. The least direct gap lies at X."]}, "run_times": {"relaxation_and_ground_state": ["r²SCAN single point, 2 runs (10 atoms): 9 s (6×6×6 k-mesh) and 13 s (4×4×4 k-mesh, spin-polarised) on 4 vCPUs (Intel Xeon).", "r²SCAN relaxation (10 atoms, 4×4×4 k-mesh, 5 steps): 10 s on 4 vCPUs (Intel Xeon).", "r²SCAN single point with band energies, 2 runs (10 atoms, 4×4×4 k-mesh): 7 s (bands at 12 k-points) and 13 s (bands at 32 k-points) on 4 vCPUs (Intel Xeon).", "Together these used 3.5 vCPU-minutes."]}}